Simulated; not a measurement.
{"pair": "Zr–Au", "atomic_numbers": [40, 79], "series": ["Short-range repulsion between Zr and another atom", "Short-range repulsion between Au and another atom"], "about": "The energy of two neutral atoms as they're pushed together, over that of the separate atoms in the same method. It sets how an ion scatters and slows in plasma etching, sputtering and implantation. Each value is that of the lowest electronic state found with the nuclei at rest. A real collision can be too fast to stay in that state, and can eject electrons, and in a solid the neighbours change the last few eV.", "method": "All-electron calculations in PySCF, spin-unrestricted, with scalar relativity (spin-free X2C), Gaussian nuclei, density fitting and no spin–orbit coupling. The basis is Dyall's uncontracted all-electron triple-zeta one, to which we added even-tempered diffuse functions, and d and f functions in its gaps. It has no counterpoise correction. Of the functionals, r²SCAN is the main one, and only ωB97M-V has a term for dispersion.", "search": "At each distance r²SCAN searched the spins and the numbers of filled σ, π, δ and φ orbitals, in the like double-zeta basis, with real orbitals and the symmetry C2v. It moved one electron at a time, tried the neighbouring distances' configurations and orbitals, and tried opposite spins on the two atoms. The other methods ranked up to twelve of its configurations within 2 eV of its lowest, in that basis. Its own lowest few and each of theirs were then run in the triple-zeta basis, where each method gives its lowest. They all start from r²SCAN's orbitals, so they can miss a state that it puts higher or lacks, as where Hartree–Fock would part the two spins further, or slide into another of the same symmetry. No solution's stability was tested, so one may be a saddle point, and too high. For each free atom, up to eight within 2 eV were run in every method. A d-block atom was also run from every high-spin filling of its s and d orbitals, and of their hybrids. Under about 100 eV, Hartree–Fock then made a like search of its own for the pair, and gives the lower of its two results. MP2 and CCSD(T) weren't run on that search's states.", "correlated_methods": "CCSD(T) is unrestricted MP2 in the triple-zeta basis, plus the difference between CCSD(T) and MP2 in the double-zeta one, without its highest empty orbitals. For the pair it's the lowest over the configurations that are lowest in r²SCAN, ωB97M-V or MP2. A run with an amplitude over 0.6 has broken down, and isn't counted, for the pair or for an atom. CCSD(T) also needs the same Hartree–Fock determinant in both bases. So under 100 eV it isn't given where a jump in the difference between their MP2 correlation energies suggests otherwise, as at about 0.2% of points. MP2 and CCSD(T) correlate the outer 21 of the 119 electrons, and are given only at distances where a gap still lies between those and the rest. In MP2 tests of four heavy pairs that freeze shallow shells, that raised the repulsion by up to 4% at 20 to 110 eV, and by up to 16% at a few eV.", "formulas": "ZBL, Kr–C and Molière aren't calculations of this pair. They're the general screened Coulomb formulas that simulators of sputtering and implantation use, with the last two on Firsov's screening length, as in SDTrimSP's manual (Mutzke et al., report IPP 2019-02).", "numerical_checks": "A sample of 89 pairs was searched again, about twice as widely. Atoms with open d shells are the hardest to search, and there is one such atom in 39 of those pairs, and two in 14. Of the sample's 1845 distances, the second search was over 0.05 eV lower at 5 (at worst by 0.08 eV, for Mg–La at 2.2 Å, or 4% of its energy of 2.11 eV), and the first at 4 (at worst by 0.12 eV, for Br–Zr at 2 Å, or 7.1% of its energy of -1.67 eV). At 24 test geometries of 12 pairs, a much finer grid, exact integrals on the same density, and dropping fewer nearly dependent functions each moved r²SCAN's repulsion by at most 0.004 eV, and at most 0.7%.", "lab_check": "This sort of pair hasn't been checked against measurements, which we have only for pairs of noble gases. Pairs of noble gases missed our check against 26 curves of 14 pairs, which were fitted to the scattering of fast beams between 1954 and 1974, and mostly come from one review (Leonas, Sov. Phys. Usp. 15, 266 (1973)). At the middles of those curves, from 0.4 to 78 eV, r²SCAN's closest approach is off by a mean 5.4% (the mark was 5%, the signed mean is +3.7% and the worst 13%), CCSD(T)'s by 5.4% and the ZBL formula's by 9.7%. In its changes between pairs, of a mean 0.61 Å, r²SCAN is off by 21% (the mark was a third), with the right sign in 219 of the 222 over 0.1 Å.", "doubts": ["CCSD(T) puts the free Zr atom's configuration that is lowest in r²SCAN 0.7 eV over another. So the two methods' curves end in unlike atoms, and r²SCAN's last few eV are less sure, as are the formulas' errors against them."], "free_atoms_in_r²SCAN": {"Zr": {"spin": 4, "highest_filled_level_eV": -3.19, "spin_in_other_methods": {"LDA": 2, "ωB97M-V": 2, "Hartree–Fock": 2, "MP2": 2, "CCSD(T)": 2}}, "Au": {"spin": 1, "highest_filled_level_eV": -6.33}}, "energies_eV": [{"distance_Å": 0.35, "r²SCAN": 10626.9, "LDA": 10601.4, "PBE0": 10621.1, "ωB97M-V": 10626.7, "Hartree–Fock": 10643.8, "MP2": 10637.6, "CCSD(T)": 10639.1, "ZBL": 11503.4, "Kr–C": 10262.7, "Molière": 11784.6}, {"distance_Å": 0.4, "r²SCAN": 7313.9, "LDA": 7292.4, "PBE0": 7308.8, "ωB97M-V": 7313.6, "Hartree–Fock": 7326.1, "ZBL": 7899.6, "Kr–C": 6974.1, "Molière": 8378.1}, {"distance_Å": 0.45, "r²SCAN": 5117.3, "LDA": 5100.2, "PBE0": 5113.2, "ωB97M-V": 5117.1, "Hartree–Fock": 5125.4, "ZBL": 5579.2, "Kr–C": 4869.0, "Molière": 6080.5}, {"distance_Å": 0.5, "r²SCAN": 3631.3, "LDA": 3617.8, "PBE0": 3628.0, "ωB97M-V": 3631.1, "Hartree–Fock": 3636.5, "ZBL": 4030.8, "Kr–C": 3476.1, "Molière": 4480.4}, {"distance_Å": 0.6, "r²SCAN": 1968.6, "LDA": 1958.9, "PBE0": 1966.7, "ωB97M-V": 1969.0, "Hartree–Fock": 1973.6, "ZBL": 2217.7, "Kr–C": 1868.0, "Molière": 2512.5}, {"distance_Å": 0.7, "r²SCAN": 1145.8, "LDA": 1138.1, "PBE0": 1144.5, "ωB97M-V": 1146.0, "Hartree–Fock": 1150.6, "ZBL": 1286.3, "Kr–C": 1058.6, "Molière": 1452.2}, {"distance_Å": 0.8, "r²SCAN": 683.2, "LDA": 677.0, "PBE0": 682.2, "ωB97M-V": 683.4, "Hartree–Fock": 687.3, "MP2": 684.2, "CCSD(T)": 685.2, "ZBL": 776.0, "Kr–C": 623.1, "Molière": 857.4}, {"distance_Å": 0.9, "r²SCAN": 411.7, "LDA": 407.0, "PBE0": 411.0, "ωB97M-V": 412.0, "Hartree–Fock": 415.0, "MP2": 412.1, "CCSD(T)": 413.1, "ZBL": 483.1, "Kr–C": 376.9, "Molière": 514.3}, {"distance_Å": 1.0, "r²SCAN": 252.5, "LDA": 248.8, "PBE0": 252.1, "ωB97M-V": 252.9, "Hartree–Fock": 255.8, "MP2": 252.7, "CCSD(T)": 253.8, "ZBL": 308.9, "Kr–C": 232.6, "Molière": 312.4}, {"distance_Å": 1.1, "r²SCAN": 157.5, "LDA": 154.5, "PBE0": 157.3, "ωB97M-V": 158.0, "Hartree–Fock": 160.4, "MP2": 157.4, "CCSD(T)": 158.6, "ZBL": 202.1, "Kr–C": 145.7, "Molière": 191.7}, {"distance_Å": 1.2, "r²SCAN": 99.43, "LDA": 96.85, "PBE0": 99.28, "ωB97M-V": 99.96, "Hartree–Fock": 102.4, "MP2": 99.3, "CCSD(T)": 100.5, "ZBL": 135.0, "Kr–C": 92.27, "Molière": 118.6}, {"distance_Å": 1.3, "r²SCAN": 63.12, "LDA": 60.83, "PBE0": 63.08, "ωB97M-V": 63.71, "Hartree–Fock": 66.24, "MP2": 62.92, "CCSD(T)": 64.13, "ZBL": 91.88, "Kr–C": 58.98, "Molière": 73.89}, {"distance_Å": 1.4, "r²SCAN": 40.02, "LDA": 37.83, "PBE0": 40.08, "ωB97M-V": 40.75, "Hartree–Fock": 43.21, "MP2": 39.8, "CCSD(T)": 40.99, "ZBL": 63.62, "Kr–C": 37.96, "Molière": 46.31}, {"distance_Å": 1.5, "r²SCAN": 25.02, "LDA": 23.02, "PBE0": 25.18, "ωB97M-V": 25.83, "Hartree–Fock": 28.36, "MP2": 24.77, "CCSD(T)": 25.97, "ZBL": 44.75, "Kr–C": 24.58, "Molière": 29.17}, {"distance_Å": 1.6, "r²SCAN": 15.28, "LDA": 13.43, "PBE0": 15.53, "ωB97M-V": 16.18, "Hartree–Fock": 18.75, "MP2": 15.01, "CCSD(T)": 16.22, "ZBL": 31.91, "Kr–C": 16.0, "Molière": 18.46}, {"distance_Å": 1.8, "r²SCAN": 4.622, "LDA": 3.056, "PBE0": 4.989, "ωB97M-V": 5.665, "Hartree–Fock": 8.145, "MP2": 4.477, "CCSD(T)": 5.57, "ZBL": 16.82, "Kr–C": 6.857, "Molière": 7.474}, {"distance_Å": 2.0, "r²SCAN": -0.156, "LDA": -1.438, "PBE0": 0.253, "ωB97M-V": 0.895, "Hartree–Fock": 3.017, "MP2": -0.132, "CCSD(T)": 0.497, "ZBL": 9.219, "Kr–C": 2.977, "Molière": 3.064}, {"distance_Å": 2.2, "r²SCAN": -2.229, "LDA": -3.272, "PBE0": -1.854, "ωB97M-V": -1.239, "Hartree–Fock": 0.404, "MP2": -2.142, "CCSD(T)": -1.451, "ZBL": 5.202, "Kr–C": 1.306, "Molière": 1.269}], "closest_approach": {"about": "The turning point of a head-on collision with that energy in the centre-of-mass frame, by interpolating each method's energies.", "values": [{"energy_eV": 1, "distance_Å": {"r²SCAN": 1.934, "LDA": 1.871, "PBE0": 1.955, "ωB97M-V": 1.993, "Hartree–Fock": 2.124, "MP2": 1.933, "CCSD(T)": 1.969, "ZBL": 2.816, "Kr–C": 2.265, "Molière": 2.254}, "formulas'_errors_in_%_of_r²SCAN's_distance": {"ZBL": 45.6, "Kr–C": 17.1, "Molière": 16.6}, "of_the_methods_but_Hartree–Fock": {"spread_in_%_of_r²SCAN's_distance": 6.3, "against_ZBL": "all stop the atoms closer together"}}, {"energy_eV": 3, "distance_Å": {"r²SCAN": 1.852, "LDA": 1.802, "PBE0": 1.866, "ωB97M-V": 1.892, "Hartree–Fock": 2.001, "MP2": 1.848, "CCSD(T)": 1.88, "ZBL": 2.4, "Kr–C": 1.998, "Molière": 2.005}, "formulas'_errors_in_%_of_r²SCAN's_distance": {"ZBL": 29.6, "Kr–C": 7.9, "Molière": 8.3}, "of_the_methods_but_Hartree–Fock": {"spread_in_%_of_r²SCAN's_distance": 4.9, "against_ZBL": "all stop the atoms closer together"}}, {"energy_eV": 10, "distance_Å": {"r²SCAN": 1.679, "LDA": 1.649, "PBE0": 1.685, "ωB97M-V": 1.697, "Hartree–Fock": 1.753, "MP2": 1.675, "CCSD(T)": 1.698, "ZBL": 1.972, "Kr–C": 1.71, "Molière": 1.735}, "formulas'_errors_in_%_of_r²SCAN's_distance": {"ZBL": 17.5, "Kr–C": 1.9, "Molière": 3.4}, "of_the_methods_but_Hartree–Fock": {"spread_in_%_of_r²SCAN's_distance": 2.9, "against_ZBL": "all stop the atoms closer together"}}, {"energy_eV": 30, "distance_Å": {"r²SCAN": 1.462, "LDA": 1.447, "PBE0": 1.463, "ωB97M-V": 1.467, "Hartree–Fock": 1.487, "MP2": 1.46, "CCSD(T)": 1.469, "ZBL": 1.619, "Kr–C": 1.454, "Molière": 1.494}, "formulas'_errors_in_%_of_r²SCAN's_distance": {"ZBL": 10.7, "Kr–C": -0.5, "Molière": 2.2}, "of_the_methods_but_Hartree–Fock": {"spread_in_%_of_r²SCAN's_distance": 1.5, "against_ZBL": "all stop the atoms closer together"}}, {"energy_eV": 100, "distance_Å": {"r²SCAN": 1.199, "LDA": 1.193, "PBE0": 1.198, "ωB97M-V": 1.2, "Hartree–Fock": 1.205, "MP2": 1.198, "CCSD(T)": 1.201, "ZBL": 1.278, "Kr–C": 1.182, "Molière": 1.236}, "formulas'_errors_in_%_of_r²SCAN's_distance": {"ZBL": 6.6, "Kr–C": -1.4, "Molière": 3.1}, "of_the_methods_but_Hartree–Fock": {"spread_in_%_of_r²SCAN's_distance": 0.7, "against_ZBL": "all stop the atoms closer together"}}, {"energy_eV": 300, "distance_Å": {"r²SCAN": 0.964, "LDA": 0.962, "PBE0": 0.964, "ωB97M-V": 0.965, "Hartree–Fock": 0.967, "MP2": 0.965, "CCSD(T)": 0.965, "ZBL": 1.007, "Kr–C": 0.947, "Molière": 1.008}, "formulas'_errors_in_%_of_r²SCAN's_distance": {"ZBL": 4.4, "Kr–C": -1.8, "Molière": 4.6}, "of_the_methods_but_Hartree–Fock": {"spread_in_%_of_r²SCAN's_distance": 0.4, "against_ZBL": "all stop the atoms closer together"}}, {"energy_eV": 1000, "distance_Å": {"r²SCAN": 0.726, "LDA": 0.725, "PBE0": 0.726, "ωB97M-V": 0.726, "Hartree–Fock": 0.727, "ZBL": 0.749, "Kr–C": 0.71, "Molière": 0.77}, "formulas'_errors_in_%_of_r²SCAN's_distance": {"ZBL": 3.2, "Kr–C": -2.1, "Molière": 6.1}, "of_the_methods_but_Hartree–Fock": {"spread_in_%_of_r²SCAN's_distance": 0.2, "against_ZBL": "all stop the atoms closer together"}}, {"energy_eV": 3000, "distance_Å": {"r²SCAN": 0.53, "LDA": 0.529, "PBE0": 0.53, "ωB97M-V": 0.53, "Hartree–Fock": 0.53, "ZBL": 0.548, "Kr–C": 0.523, "Molière": 0.569}, "formulas'_errors_in_%_of_r²SCAN's_distance": {"ZBL": 3.5, "Kr–C": -1.3, "Molière": 7.4}, "of_the_methods_but_Hartree–Fock": {"spread_in_%_of_r²SCAN's_distance": 0.1, "against_ZBL": "all stop the atoms closer together"}}]}, "momentum_transfer_cross_section": {"about": "The classical scattering integral of 1 − cos θ over the impact area, at that energy in the centre-of-mass frame, by our own quadrature. A calculated curve counts only where it's positive, so the pair's attraction is left out. The nuclear stopping is the energy that the moving atom loses to one at rest, integrated over the impact area, and so is that area times half its loss in a head-on collision. It's for the elements' mean masses, and leaves out electronic stopping.", "values": [{"energy_eV": 100, "area_Å²": {"r²SCAN": 5.14, "LDA": 5.09, "PBE0": 5.14, "ωB97M-V": 5.15, "Hartree–Fock": 5.2, "MP2": 5.14, "CCSD(T)": 5.16, "ZBL": 5.89, "Kr–C": 4.97, "Molière": 5.36}, "formulas'_errors_in_%_of_r²SCAN's_area": {"ZBL": 14.6, "Kr–C": -3.4, "Molière": 4.3}, "nuclear_stopping": {"Zr on Au": {"energy_in_the_laboratory_eV": 146, "eV_Å²": {"r²SCAN": 326.0, "ZBL": 373.0}}, "Au on Zr": {"energy_in_the_laboratory_eV": 316, "eV_Å²": {"r²SCAN": 703.0, "ZBL": 806.0}}}}, {"energy_eV": 300, "area_Å²": {"r²SCAN": 3.4, "LDA": 3.38, "PBE0": 3.39, "ωB97M-V": 3.39, "Hartree–Fock": 3.41, "MP2": 3.4, "CCSD(T)": 3.4, "ZBL": 3.73, "Kr–C": 3.27, "Molière": 3.66}, "formulas'_errors_in_%_of_r²SCAN's_area": {"ZBL": 9.7, "Kr–C": -3.7, "Molière": 7.7}, "nuclear_stopping": {"Zr on Au": {"energy_in_the_laboratory_eV": 439, "eV_Å²": {"r²SCAN": 645.0, "ZBL": 708.0}}, "Au on Zr": {"energy_in_the_laboratory_eV": 948, "eV_Å²": {"r²SCAN": 1390.0, "ZBL": 1530.0}}}}, {"energy_eV": 1000, "area_Å²": {"r²SCAN": 1.99, "LDA": 1.99, "PBE0": 1.99, "ωB97M-V": 1.99, "Hartree–Fock": 2.0, "ZBL": 2.12, "Kr–C": 1.91, "Molière": 2.22}, "formulas'_errors_in_%_of_r²SCAN's_area": {"ZBL": 6.5, "Kr–C": -4.4, "Molière": 11.2}, "nuclear_stopping": {"Zr on Au": {"energy_in_the_laboratory_eV": 1463, "eV_Å²": {"r²SCAN": 1260.0, "ZBL": 1340.0}}, "Au on Zr": {"energy_in_the_laboratory_eV": 3159, "eV_Å²": {"r²SCAN": 2730.0, "ZBL": 2900.0}}}}, {"energy_eV": 3000, "area_Å²": {"r²SCAN": 1.11, "LDA": 1.1, "PBE0": 1.11, "ωB97M-V": 1.11, "Hartree–Fock": 1.11, "ZBL": 1.18, "Kr–C": 1.07, "Molière": 1.27}, "formulas'_errors_in_%_of_r²SCAN's_area": {"ZBL": 6.6, "Kr–C": -3.3, "Molière": 14.7}, "nuclear_stopping": {"Zr on Au": {"energy_in_the_laboratory_eV": 4389, "eV_Å²": {"r²SCAN": 2100.0, "ZBL": 2240.0}}, "Au on Zr": {"energy_in_the_laboratory_eV": 9477, "eV_Å²": {"r²SCAN": 4540.0, "ZBL": 4840.0}}}}]}, "electronic_states": {"about": "In r²SCAN. The screening is the energy as a share of the bare nuclei's repulsion. The spin is the excess of electrons with one spin over those with the other, or 2S. Where S² is well over S(S + 1), the determinant mixes several spin states, and its spin needn't be the true ground state's. Other methods' spins are given where their lowest configuration's differs. A dipole is positive if the second atom's end is. The next configuration's energy is over the lowest's, and is given only where one that was run lies within 1 eV. It has to differ in its numbers of σ, π, δ or φ electrons, or of doubly filled orbitals.", "values": [{"distance_Å": 0.35, "screening": 0.0817, "electrons": "40 σ, 48 π, 24 δ, 7 φ", "spin": 1, "S²": 0.75, "highest_filled_level_eV": -3.49, "dipole_D": -1.09, "starts_tried": 20}, {"distance_Å": 0.4, "screening": 0.0643, "electrons": "42 σ, 48 π, 23 δ, 6 φ", "spin": 3, "S²": 3.76, "highest_filled_level_eV": -1.91, "dipole_D": -5.33, "spin_in_other_methods": {"Hartree–Fock": 5}, "next_configuration_eV": 0.02, "starts_tried": 26}, {"distance_Å": 0.45, "screening": 0.0506, "electrons": "42 σ, 50 π, 23 δ, 4 φ", "spin": 3, "S²": 3.76, "highest_filled_level_eV": -2.55, "dipole_D": -1.87, "spin_in_other_methods": {"Hartree–Fock": 5}, "next_configuration_eV": 0.52, "starts_tried": 33}, {"distance_Å": 0.5, "screening": 0.0399, "electrons": "43 σ, 50 π, 22 δ, 4 φ", "spin": 5, "S²": 8.75, "highest_filled_level_eV": -3.54, "dipole_D": -2.03, "next_configuration_eV": 0.96, "starts_tried": 23}, {"distance_Å": 0.6, "screening": 0.026, "electrons": "43 σ, 50 π, 22 δ, 4 φ", "spin": 5, "S²": 8.75, "highest_filled_level_eV": -2.62, "dipole_D": -2.96, "spin_in_other_methods": {"ωB97M-V": 3}, "next_configuration_eV": 0.22, "starts_tried": 29}, {"distance_Å": 0.7, "screening": 0.0176, "electrons": "44 σ, 50 π, 21 δ, 4 φ", "spin": 3, "S²": 3.77, "highest_filled_level_eV": -3.33, "dipole_D": -6.23, "spin_in_other_methods": {"ωB97M-V": 1}, "next_configuration_eV": 0.23, "starts_tried": 22}, {"distance_Å": 0.8, "screening": 0.012, "electrons": "44 σ, 51 π, 20 δ, 4 φ", "spin": 1, "S²": 0.77, "highest_filled_level_eV": -3.57, "dipole_D": -5.87, "spin_in_other_methods": {"Hartree–Fock": 3}, "next_configuration_eV": 0.0, "starts_tried": 22}, {"distance_Å": 0.9, "screening": 0.00814, "electrons": "45 σ, 50 π, 20 δ, 4 φ", "spin": 3, "S²": 3.77, "highest_filled_level_eV": -3.59, "dipole_D": -2.53, "spin_in_other_methods": {"ωB97M-V": 1}, "next_configuration_eV": 0.11, "starts_tried": 22}, {"distance_Å": 1.0, "screening": 0.00555, "electrons": "45 σ, 50 π, 20 δ, 4 φ", "spin": 3, "S²": 3.77, "highest_filled_level_eV": -3.57, "dipole_D": -3.2, "spin_in_other_methods": {"MP2": 1, "CCSD(T)": 1}, "next_configuration_eV": 0.14, "starts_tried": 23}, {"distance_Å": 1.1, "screening": 0.00381, "electrons": "44 σ, 50 π, 21 δ, 4 φ", "spin": 3, "S²": 3.77, "highest_filled_level_eV": -3.6, "dipole_D": -4.34, "next_configuration_eV": 0.27, "starts_tried": 27}, {"distance_Å": 1.2, "screening": 0.00262, "electrons": "44 σ, 50 π, 21 δ, 4 φ", "spin": 3, "S²": 3.77, "highest_filled_level_eV": -3.65, "dipole_D": -5.49, "next_configuration_eV": 0.42, "starts_tried": 28}, {"distance_Å": 1.3, "screening": 0.0018, "electrons": "44 σ, 50 π, 21 δ, 4 φ", "spin": 3, "S²": 3.76, "highest_filled_level_eV": -3.66, "dipole_D": -6.14, "next_configuration_eV": 0.23, "starts_tried": 27}, {"distance_Å": 1.4, "screening": 0.00123, "electrons": "45 σ, 49 π, 21 δ, 4 φ", "spin": 3, "S²": 3.76, "highest_filled_level_eV": -3.89, "dipole_D": -1.62, "next_configuration_eV": 0.1, "starts_tried": 29}, {"distance_Å": 1.5, "screening": 0.000825, "electrons": "45 σ, 49 π, 21 δ, 4 φ", "spin": 3, "S²": 3.76, "highest_filled_level_eV": -3.71, "dipole_D": -1.96, "next_configuration_eV": 0.35, "starts_tried": 29}, {"distance_Å": 1.6, "screening": 0.000537, "electrons": "45 σ, 49 π, 21 δ, 4 φ", "spin": 3, "S²": 3.76, "highest_filled_level_eV": -3.5, "dipole_D": -2.25, "next_configuration_eV": 0.24, "starts_tried": 24}, {"distance_Å": 1.8, "screening": 0.000183, "electrons": "45 σ, 49 π, 21 δ, 4 φ", "spin": 3, "S²": 3.76, "highest_filled_level_eV": -3.22, "dipole_D": -2.04, "next_configuration_eV": 0.12, "starts_tried": 21}, {"distance_Å": 2.0, "screening": -6.85e-06, "electrons": "45 σ, 49 π, 21 δ, 4 φ", "spin": 3, "S²": 3.76, "highest_filled_level_eV": -3.26, "dipole_D": -1.48, "spin_in_other_methods": {"ωB97M-V": 1, "CCSD(T)": 1}, "next_configuration_eV": 0.16, "starts_tried": 20}, {"distance_Å": 2.2, "screening": -0.000108, "electrons": "45 σ, 49 π, 21 δ, 4 φ", "spin": 3, "S²": 3.76, "highest_filled_level_eV": -3.42, "dipole_D": -1.51, "next_configuration_eV": 0.2, "starts_tried": 20}]}, "convergence_with_the_basis": [{"distance_Å": 0.5, "r²SCAN_eV": {"double_zeta": 3655.7, "triple_zeta": 3631.3, "quadruple_zeta": 3624.8}, "triple_over_quadruple_in_%": 0.2}, {"distance_Å": 1.0, "r²SCAN_eV": {"double_zeta": 254.9, "triple_zeta": 252.5, "quadruple_zeta": 250.9}, "triple_over_quadruple_in_%": 0.6}, {"distance_Å": 1.5, "r²SCAN_eV": {"double_zeta": 25.55, "triple_zeta": 25.02, "quadruple_zeta": 24.78}, "triple_over_quadruple_in_%": 0.9}, {"distance_Å": 1.8, "r²SCAN_eV": {"double_zeta": 4.805, "triple_zeta": 4.622, "quadruple_zeta": 4.55}, "triple_over_quadruple_in_%": 1.6}], "against_VASP": {"about": "How close VASP's PAW files can come. These are other runs than those above: r²SCAN without spin and with Fermi smearing of 0.3 eV, for the pair and its atoms, so that both codes treat spin and occupations alike. The values are free energies. VASP had its PBE-made files, a cubic box of 11 Å and the stated cutoff. Its error is against PySCF with all electrons, and includes those of its frozen cores, its overlapping spheres, its cutoff and its box, and that of PySCF's basis. The box's reached 3.5% in tests with Cs, at 3 eV. VASP's error is given as a percentage only where the all-electron repulsion is over 3 eV. A null is a run that didn't converge or finish, as VASP's may not where its spheres overlap far.", "values": [{"distance_Å": 1.1, "all_electrons_eV": 156.9, "VASP_eV": {"Zr_sv and Au at 400 eV": 92.9, "Zr_sv_GW and Au_sv_GW at 900 eV": 166.7}, "error_in_%": {"Zr_sv and Au at 400 eV": -40.8, "Zr_sv_GW and Au_sv_GW at 900 eV": 6.3}}, {"distance_Å": 1.2, "all_electrons_eV": 98.84, "VASP_eV": {"Zr_sv and Au at 400 eV": 65.95, "Zr_sv_GW and Au_sv_GW at 900 eV": 104.9}, "error_in_%": {"Zr_sv and Au at 400 eV": -33.3, "Zr_sv_GW and Au_sv_GW at 900 eV": 6.2}}, {"distance_Å": 1.3, "all_electrons_eV": 62.45, "VASP_eV": {"Zr_sv and Au at 400 eV": 49.67, "Zr_sv_GW and Au_sv_GW at 900 eV": 65.87}, "error_in_%": {"Zr_sv and Au at 400 eV": -20.5, "Zr_sv_GW and Au_sv_GW at 900 eV": 5.5}}, {"distance_Å": 1.4, "all_electrons_eV": 39.28, "VASP_eV": {"Zr_sv and Au at 400 eV": 35.32, "Zr_sv_GW and Au_sv_GW at 900 eV": 40.95}, "error_in_%": {"Zr_sv and Au at 400 eV": -10.1, "Zr_sv_GW and Au_sv_GW at 900 eV": 4.3}}, {"distance_Å": 1.5, "all_electrons_eV": 24.34, "VASP_eV": {"Zr_sv and Au at 400 eV": 23.34, "Zr_sv_GW and Au_sv_GW at 900 eV": 25.03}, "error_in_%": {"Zr_sv and Au at 400 eV": -4.1, "Zr_sv_GW and Au_sv_GW at 900 eV": 2.8}}, {"distance_Å": 1.6, "all_electrons_eV": 14.63, "VASP_eV": {"Zr_sv and Au at 400 eV": 14.58, "Zr_sv_GW and Au_sv_GW at 900 eV": 14.87}, "error_in_%": {"Zr_sv and Au at 400 eV": -0.3, "Zr_sv_GW and Au_sv_GW at 900 eV": 1.7}}, {"distance_Å": 1.8, "all_electrons_eV": 4.004, "VASP_eV": {"Zr_sv and Au at 400 eV": 4.247, "Zr_sv_GW and Au_sv_GW at 900 eV": 4.042}, "error_in_%": {"Zr_sv and Au at 400 eV": 6.1, "Zr_sv_GW and Au_sv_GW at 900 eV": 0.9}}, {"distance_Å": 2.0, "all_electrons_eV": -0.664, "VASP_eV": {"Zr_sv and Au at 400 eV": -0.542, "Zr_sv_GW and Au_sv_GW at 900 eV": -0.646}}, {"distance_Å": 2.2, "all_electrons_eV": -2.616, "VASP_eV": {"Zr_sv and Au at 400 eV": -2.577, "Zr_sv_GW and Au_sv_GW at 900 eV": -2.595}}, {"distance_Å": 2.4, "all_electrons_eV": -3.267, "VASP_eV": {"Zr_sv and Au at 400 eV": -3.255, "Zr_sv_GW and Au_sv_GW at 900 eV": -3.241}}]}, "run_times": ["a free atom's levels in PySCF, in r²SCAN and then Hartree–Fock, to choose its frozen core, 2 runs (1 atoms): 7 to 28 s each on 16 vCPUs (AMD EPYC).", "all-electron runs of a free atom in PySCF: a search of its configurations in r²SCAN, and then LDA, PBE0, ωB97M-V, Hartree–Fock, MP2 and CCSD(T), 2 runs (1 atoms): 117 to 216 s each on 16 vCPUs (AMD EPYC).", "all-electron runs of the pair at each distance in PySCF: a search of its configurations in r²SCAN, and then LDA, PBE0, ωB97M-V, Hartree–Fock, MP2 and CCSD(T) (2 atoms): 15,956 s on 32 vCPUs (Intel Xeon).", "a search of the pair's configurations, in all-electron Hartree–Fock in PySCF (2 atoms): 6,012 s on 32 vCPUs (AMD EPYC).", "all-electron runs of a free atom in PySCF, from each high-spin filling of its s and d orbitals: r²SCAN, LDA, PBE0, ωB97M-V, Hartree–Fock, MP2 and CCSD(T), 2 runs (1 atoms): 109 to 197 s each on 16 vCPUs (AMD EPYC, Intel Xeon).", "all-electron r²SCAN single points without spin in PySCF, of the pair and its atoms (2 atoms): 376 s on 16 vCPUs (Intel Xeon)."]}